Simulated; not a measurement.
{"formula": "MgMnGa4Se8", "space_group": "P-4", "property": "surface energy and band edges", "of": {"face": "(1 0 2)", "terminations": ["MnGa2Se3, with Se at 0.19 Å beneath it as cut", "Se, with MgGa2Se3 at 0.16 Å beneath it as cut"]}, "method": {"name": "r²SCAN+rVV10 on a slab, with HSE06 for the band edges that are marked so", "program": "dft", "known_error": "Magnets with a gap are untested, and on ten faces of other crystals ionisation energies were on average 0.8 eV too low in r²SCAN and 0.4 eV off in HSE06, and up to 1.7 and 1.1 too low."}, "notes": ["The slab was started in the crystal's magnetic order, and no other was tried at the face.", "The band edges are the crystal's own, and leave out the face's states in the gap, which either side may hold.", "The moments are sizes, for each element's outermost atoms, however deep those lie. Each is within a sphere whose radius is about 0.4 of its atom's shortest bond, so a change in that bond at the face changes the value by that alone.", "The cut breaks 4.5 Ga–Se (2.41 to 2.42 Å), 1.1 Mg–Se (2.57 Å) and 1.1 Mn–Se (2.54 Å) bonds per nm², for the two new faces together.", "The slab's two sides differ, so its energy and stress are their means, and any pair of numbers is in the order of the terminations.", "The slab's atoms weren't shaken in DFT, so any distortion that orders the orbitals at the face may have been missed. In our tests with a U on six faces whose ions have a choice of orbitals, shaking lowered two surface energies, by 12 and 23%.", "The slab is bare and stoichiometric. A learned potential (PET-OMat) chose its cut and starting positions, from which r²SCAN+rVV10 relaxed it, with its middle held. A reconstruction may have been missed.", "The remaining notes are on the crystal's structure and ground state.", "Without a U, the gap in r²SCAN+rVV10 of a compound with moments on an open d shell can be several times too narrow.", "r²SCAN+rVV10 can choose the wrong magnetic order, or give one to a crystal that really has none."], "structure": {"cell": {"a": 5.685, "c": 10.767}, "sites": [["Mg", "1a", 0, 0, 0], ["Mn", "1d", 0.5, 0.5, 0.5], ["Ga", "1b", 0, 0, 0.5], ["Ga", "1c", 0.5, 0.5, 0], ["Ga", "2g", 0, 0.5, 0.2508], ["Se", "4h", 0.2327, 0.2484, 0.634], ["Se", "4h", 0.2537, 0.73, 0.8636]], "relaxed_in": "r²SCAN+rVV10", "starting_structure": "a calculated one, made by putting other elements into a structure from the Materials Project or the Crystallography Open Database and relaxing it with the learned potential PET-OMat", "slab": {"atoms": 140, "thickness_A": 19.5, "surface_cell": {"a": 11.37, "b": 16.66, "gamma": 70.0}}}, "values": {"mean_surface_energy_J_per_m2": 0.66, "ionisation_energy_eV": [6.3, 6.28], "electron_affinity_eV": [4.09, 4.07], "ionisation_energy_hse06_eV": [6.69, 6.69], "electron_affinity_hse06_eV": [3.85, 3.84], "filled_surface_states_above_valence_top_eV": 0.58, "mean_tensile_surface_stress_averaged_over_directions_N_per_m": 0.1, "outer_atoms_move_out_from_slab_middle_A": [{"Se": {"least": -0.04, "greatest": 0.24}, "Ga": -0.43, "Mn": -0.57}, {"Se": 0.01}], "moment_within_spheres_of_topmost_atoms_μB": [{"Mn": 4.21}, {"Mn": 4.24}], "their_moment_within_spheres_in_the_crystal_μB": [{"Mn": 4.28}, {"Mn": 4.28}]}, "ground_state": {"method": "r²SCAN+rVV10", "program": "dft", "energy_above_hull_meV_per_atom": 0, "magnetic_order": "antiferromagnetic"}, "notes_on_the_results": {"notes": ["Another cut of this face gives 0.67 J/m², as the mean of its two sides."]}, "run_times": {"this_property": ["The learned potential PET-OMat, first guess at the structure, which DFT may not use (28 atoms): 9 s on 4 vCPUs (AMD EPYC).", "The learned potential PET-OMat, screening and relaxations of candidate slabs, 5 runs: from 80 s (at most 96 atoms, 1 face) to 3.0 min (at most 96 atoms, 7 faces) on 16 vCPUs (AMD EPYC), summing to 10 min.", "r²SCAN+rVV10 single point, 26 runs (spin-polarised): from 15 s (28 atoms, 24 k-points) to 6.2 min (84 atoms, 8 k-points, cell with vacuum) on 16 vCPUs, summing to 70 min.", "r²SCAN+rVV10 single point, 5 runs (spin-polarised, cell with vacuum): from 8.2 min (140 atoms, 20 k-points) to 27 min (84 atoms, 50 k-points) on 32 vCPUs, summing to 86 min.", "r²SCAN+rVV10 relaxation in a fixed cell, 8 runs (spin-polarised, cell with vacuum): from 67 s (56 atoms, 4 k-points, 5 steps) to 14 min (140 atoms, 4 k-points, 10 steps) on 16 vCPUs (AMD EPYC), summing to 37 min.", "r²SCAN+rVV10 single point with band energies, 5 runs (spin-polarised): from 13 s (28 atoms, 12 k-points, bands at 1 k-point) to 21 min (140 atoms, 4 k-points, bands at 14 k-points, cell with vacuum) on 16 vCPUs (AMD EPYC), summing to 70 min.", "HSE06 single point with band energies (28 atoms, 12 k-points, bands at 3 k-points, spin-polarised): 1.8 min on 32 vCPUs (AMD EPYC).", "HSE06 single point, 4 runs (spin-polarised, cell with vacuum): from 4.5 min (56 atoms, 2 k-points) to 11 min (84 atoms, 2 k-points) on 16 vCPUs (AMD EPYC), summing to 29 min.", "Together these used 104 vCPU-hours.", "These runs were for 7 cuts of its faces together."]}}